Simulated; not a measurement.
{"material": "amorphous SiO₂/largely crystalline HfO₂ with an oxide layer of 50% Tc and 50% Yb", "family": "dipole layers between amorphous silica and largely crystalline hafnia", "design": {"dopant": "Tc", "codopant": "Yb", "share": 50}, "added_cations_1e14_per_cm2": {"Tc": 3.63, "Yb": 3.63}, "method": "Learned potentials made this structure. NEP89 quenched the two films, and PET-MAD relaxed them, and then, with every mass set to 25 u, melted the middle of the stack at 5000 K, held it at 3200 K for 4.5 ps, cooled it to 1400 K in 9 ps and then to 100 K, and relaxed it. r²SCAN in VASP at 420 eV (PAW, Γ point, dipole correction) then relaxed it for up to 12 steps, towards 0.12 eV/Å. Atoms tagged 0 stayed where the potentials put them, and those tagged 2 moved as one body. A threshold shift is the vacuum step of a blank, which is the same stack with a layer of HfO₂, less this stack's. The learned potential is poor for open 4f shells, so it melted Lu in place of Yb, and only the DFT relaxation tells the two apart. There Yb is trivalent, with its 4f electrons held in the core, so their levels are left out of the gap. In trials with Tc alone, no chain of bonds joined the silica to the hafnia in 8 of 11 cells. The shift of such a cell is that of two separate faces with the oxide between them, and not of a bonded gate stack. Our DFT code has no PAW file of Eu, Gd or Yb with 4f in the core, so VASP calculated these cells. The undoped ones are our DFT code's.", "check_against_measurements": "This method missed its check: for six elements, differences between mean shifts were 0.32 V off, where 0.25 was allowed and predicting no change gives 0.44. That supports a large change's direction, and not its size. The other quantities are unchecked. No measured shift was compared for Tc. No measured shift was compared for Yb.", "limits": "There is no silicon channel, gate metal or fixed charge, and the layer was put at the interface by hand. The potentials have no explicit long-range electrostatics. PET-MAD's energies favour large dipoles more than r²SCAN's do, so it probably exaggerates differences between layers. The slab's free faces can set its gap. The melt's height is fixed by an assumed volume for each oxide, which the added thickness mostly repeats.", "note": "This is one small glass. Its step scatters from glass to glass by 0.6 to 1.2 V, depending on the layer, so only the mean of many is a prediction. A state's shares are of its weight inside VASP's PAW spheres, and another division would give other shares.", "zero_of_the_shifts": "The blank only adds HfO₂ to HfO₂, which should shift nothing, yet its vacuum step lies 0.26 ± 0.05 V from that of the stack with no layer, for an unknown cause. So the zero of these shifts is unsure by about that much, and those from the blank were mostly more negative than the measured ones.", "left_out_of_the_mean_because": "the gap was under 0.2 eV", "r2SCAN": {"vacuum_step_hafnia_less_silica_eV": -0.049, "slab_gap_eV": 0.096, "highest_filled_state_shares": {"O": 0.94, "Si": 0.0, "Hf": 0.06, "Tc": 0.0, "Yb": 0.0}, "lowest_empty_state_shares": {"O": 0.4, "Si": 0.01, "Hf": 0.0, "Tc": 0.59, "Yb": 0.01}, "threshold_shift_V": -1.241, "largest_force_left_eV_per_angstrom": 0.736, "dopants": {"Tc": {"effective_coordination_number": 3.9, "oxygen_bond_angstrom": 1.708, "share_of_its_oxygens_on_Si": 0.12, "share_of_its_oxygens_on_Hf": 0.25}, "Yb": {"effective_coordination_number": 4.78, "oxygen_bond_angstrom": 2.188, "share_of_its_oxygens_on_Si": 0.21, "share_of_its_oxygens_on_Hf": 0.53}}, "Si_O_Si_bridges": 45, "oxygens_on_one_Si": 6, "O_O_bonds": 0}, "structure_from_the_learned_potentials": {"cell_angstrom": [10.5, 10.5, 31.0], "elements": "O Si O Si O O O Si Si Si Si O O O O O O O Si O O O O O O O O Si Si O O O Si Si Si Si O O O O O Si O Si Si O O Si O O O Si Si Si O O Si O O O O O O O O O O Si Si O O Si O O O Hf Hf O O O O Hf Hf O O Hf O O O Hf Hf O Hf O O O O O O Hf Hf Hf O Hf Hf O O O O O O O O O Hf Hf Hf O O O O Hf Hf O O O Hf O O Hf O Hf Hf O Hf O O O O Hf O O O O O Tc O O O O O O Yb O Tc Tc O O Tc Yb O O Yb O O O Yb O O O O O", "tags": "0001110010001000011100110010001011000011000011100001111111001111101111101221112211222212211111211122221112111111111222212222221111212121221222221111111111111111111111111111", "positions_angstrom": [[5.39, 8.342, 5.942], [2.246, 3.444, 6.025], [2.34, 6.485, 8.009], [3.538, 8.917, 10.929], [8.905, 4.782, 10.811], [6.205, 9.454, 12.786], [1.194, 2.421, 5.308], [0.856, 8.887, 6.524], [7.444, 4.498, 10.125], [4.861, 2.137, 6.64], [2.404, 6.354, 6.38], [0.125, 1.775, 7.633], [9.481, 9.165, 10.493], [1.341, 10.381, 6.086], [5.27, 7.155, 8.257], [6.27, 3.005, 6.652], [5.158, 4.375, 8.5], [4.347, 2.883, 10.886], [1.814, 0.826, 11.091], [7.791, 6.115, 13.374], [3.773, 2.955, 5.733], [7.704, 4.504, 8.536], [8.574, 0.094, 12.52], [1.732, 3.309, 14.186], [3.962, 6.274, 6.012], [1.108, 8.76, 8.121], [2.462, 7.909, 10.267], [6.443, 4.4, 7.505], [5.823, 9.786, 6.555], [7.312, 9.922, 5.966], [7.188, 10.474, 10.404], [1.628, 7.661, 5.785], [6.474, 5.756, 12.521], [5.249, 2.811, 12.329], [0.986, 2.712, 8.613], [5.941, 8.342, 9.113], [6.418, 5.698, 6.513], [5.719, 9.681, 8.184], [3.071, 10.426, 10.59], [9.918, 8.406, 13.115], [4.353, 1.982, 8.191], [0.433, 1.247, 6.129], [5.031, 0.62, 6.082], [8.786, 10.09, 6.519], [9.802, 9.595, 12.045], [5.026, 8.566, 10.409], [3.617, 8.749, 12.525], [1.553, 7.498, 9.023], [9.752, 8.802, 6.256], [9.444, 0.815, 5.667], [1.853, 4.984, 5.69], [2.758, 1.914, 13.803], [10.398, 5.103, 10.285], [5.026, 8.433, 13.325], [0.685, 10.394, 11.757], [2.181, 1.791, 12.309], [7.022, 0.148, 12.037], [4.223, 2.534, 13.559], [0.121, 3.906, 9.26], [8.699, 10.322, 8.134], [7.524, 8.161, 9.258], [6.605, 5.682, 10.865], [3.086, 5.473, 13.152], [0.336, 6.544, 9.684], [1.452, 1.773, 9.836], [2.088, 3.343, 7.624], [0.828, 4.808, 11.655], [8.272, 9.597, 9.535], [5.06, 2.986, 9.411], [6.622, 3.048, 10.116], [6.28, 1.551, 12.342], [5.295, 6.881, 6.655], [3.323, 2.88, 16.232], [7.866, 0.654, 25.688], [7.538, 9.404, 23.875], [5.224, 5.803, 21.431], [7.688, 4.01, 20.198], [8.776, 5.925, 19.772], [10.307, 0.659, 25.637], [5.01, 9.41, 23.679], [9.893, 0.511, 17.093], [2.101, 0.624, 20.129], [1.176, 4.154, 24.164], [2.615, 4.153, 25.69], [5.057, 7.659, 25.637], [9.012, 5.904, 25.264], [8.494, 9.278, 15.321], [7.866, 4.154, 25.692], [2.289, 2.404, 23.876], [10.37, 2.678, 21.507], [7.531, 6.934, 18.514], [1.36, 2.779, 20.111], [9.951, 6.128, 21.509], [6.246, 0.635, 22.091], [2.616, 0.653, 25.69], [9.043, 4.245, 21.732], [7.993, 3.902, 17.968], [0.835, 0.697, 21.816], [7.538, 2.406, 23.876], [3.761, 5.904, 25.265], [3.762, 9.403, 25.263], [6.426, 4.156, 24.165], [2.555, 9.23, 20.145], [2.292, 4.686, 20.443], [6.91, 9.31, 21.326], [2.288, 9.404, 23.875], [6.408, 4.165, 22.009], [3.921, 4.127, 21.453], [0.854, 6.066, 19.919], [6.662, 3.331, 15.558], [1.034, 4.358, 22.041], [8.819, 7.856, 21.629], [5.326, 9.534, 20.069], [2.947, 4.161, 18.531], [5.21, 2.327, 21.513], [1.175, 0.654, 24.164], [9.012, 2.405, 25.265], [10.307, 4.16, 25.634], [10.261, 2.411, 23.68], [0.854, 7.625, 22.069], [7.867, 7.654, 25.689], [1.176, 7.654, 24.162], [9.012, 9.404, 25.264], [2.616, 7.653, 25.688], [10.26, 9.413, 23.678], [10.26, 5.913, 23.678], [3.726, 8.097, 19.053], [7.668, 8.827, 19.303], [6.321, 5.577, 19.756], [10.242, 9.273, 21.559], [2.288, 5.903, 23.875], [5.975, 9.767, 18.218], [6.426, 7.654, 24.164], [9.157, 7.263, 17.283], [6.425, 0.654, 24.163], [3.64, 6.443, 20.275], [7.539, 5.903, 23.878], [10.307, 7.659, 25.634], [0.033, 9.53, 19.513], [3.761, 2.403, 25.266], [5.011, 2.41, 23.681], [5.056, 4.158, 25.636], [5.057, 0.656, 25.636], [5.01, 5.913, 23.68], [9.132, 2.413, 19.976], [7.642, 4.429, 16.356], [2.357, 7.789, 17.645], [7.239, 0.633, 17.802], [6.152, 7.55, 22.014], [0.62, 5.941, 14.265], [5.637, 7.734, 18.085], [2.64, 0.695, 14.8], [0.403, 7.626, 18.478], [0.757, 9.015, 15.739], [1.551, 4.865, 13.312], [2.254, 2.898, 17.522], [4.664, 8.63, 14.866], [3.688, 1.348, 20.799], [9.95, 10.17, 15.6], [8.833, 0.489, 19.104], [8.62, 10.456, 21.221], [2.114, 1.222, 18.088], [9.106, 7.11, 14.577], [6.837, 5.957, 16.564], [6.346, 2.564, 19.959], [5.403, 6.904, 12.908], [3.062, 9.395, 15.911], [9.073, 4.746, 15.466], [10.233, 0.83, 14.43], [0.765, 3.403, 16.938], [5.949, 4.211, 12.762], [4.08, 9.872, 17.646]]}, "structure_after_r2SCAN": {"cell_angstrom": [10.5, 10.5, 31.0], "elements": "O Si O Si O O O Si Si Si Si O O O O O O O Si O O O O O O O O Si Si O O O Si Si Si Si O O O O O Si O Si Si O O Si O O O Si Si Si O O Si O O O O O O O O O O Si Si O O Si O O O Hf Hf O O O O Hf Hf O O Hf O O O Hf Hf O Hf O O O O O O Hf Hf Hf O Hf Hf O O O O O O O O O Hf Hf Hf O O O O Hf Hf O O O Hf O O Hf O Hf Hf O Hf O O O O Hf O O O O O Tc O O O O O O Yb O Tc Tc O O Tc Yb O O Yb O O O Yb O O O O O", "tags": "0001110010001000011100110010001011000011000011100001111111001111101111101221112211222212211111211122221112111111111222212222221111212121221222221111111111111111111111111111", "positions_angstrom": [[5.39, 8.342, 5.942], [2.246, 3.444, 6.025], [2.34, 6.485, 8.009], [3.562, 8.908, 10.936], [8.901, 4.79, 10.805], [6.202, 9.55, 12.721], [1.194, 2.421, 5.308], [0.856, 8.887, 6.524], [7.434, 4.55, 10.124], [4.861, 2.137, 6.64], [2.404, 6.354, 6.38], [0.125, 1.775, 7.633], [9.514, 9.163, 10.445], [1.341, 10.381, 6.086], [5.27, 7.155, 8.257], [6.27, 3.005, 6.652], [5.158, 4.375, 8.5], [4.361, 2.945, 10.875], [1.907, 0.848, 11.046], [7.912, 6.297, 13.243], [3.773, 2.955, 5.733], [7.704, 4.504, 8.536], [8.642, 0.1, 12.468], [1.824, 3.431, 14.034], [3.962, 6.274, 6.012], [1.108, 8.76, 8.121], [2.464, 7.918, 10.267], [6.443, 4.4, 7.505], [5.823, 9.786, 6.555], [7.312, 9.922, 5.966], [7.22, 10.503, 10.377], [1.628, 7.661, 5.785], [6.57, 5.887, 12.475], [5.393, 2.916, 12.25], [0.986, 2.712, 8.613], [5.941, 8.342, 9.113], [6.418, 5.698, 6.513], [5.719, 9.681, 8.184], [3.156, 10.43, 10.561], [10.083, 8.445, 13.009], [4.353, 1.982, 8.191], [0.433, 1.247, 6.129], [5.031, 0.62, 6.082], [8.786, 10.09, 6.519], [9.879, 9.634, 11.965], [5.042, 8.538, 10.414], [3.638, 8.732, 12.531], [1.553, 7.498, 9.023], [9.752, 8.802, 6.256], [9.444, 0.815, 5.667], [1.853, 4.984, 5.69], [2.917, 2.027, 13.737], [10.376, 5.115, 10.259], [5.074, 8.513, 13.327], [0.738, 10.424, 11.596], [2.3, 1.783, 12.278], [7.088, 0.207, 12.007], [4.35, 2.682, 13.468], [0.121, 3.906, 9.26], [8.699, 10.322, 8.134], [7.524, 8.17, 9.254], [6.626, 5.793, 10.804], [3.29, 5.296, 12.743], [0.336, 6.546, 9.673], [1.558, 1.836, 9.82], [2.088, 3.343, 7.624], [0.8, 4.849, 11.655], [8.282, 9.597, 9.526], [5.056, 2.992, 9.402], [6.613, 3.099, 10.148], [6.391, 1.634, 12.301], [5.295, 6.881, 6.655], [3.575, 3.326, 15.891], [8.838, 0.932, 25.197], [8.51, 9.682, 23.384], [6.168, 6.071, 21.044], [8.673, 4.321, 19.724], [9.648, 6.357, 19.239], [11.278, 0.937, 25.146], [5.981, 9.688, 23.187], [10.495, 0.993, 16.637], [3.14, 1.026, 19.572], [2.147, 4.432, 23.672], [3.587, 4.431, 25.199], [6.028, 7.937, 25.146], [9.983, 6.182, 24.772], [8.978, 9.574, 15.284], [8.838, 4.432, 25.201], [3.26, 2.682, 23.385], [11.326, 2.959, 21.021], [8.105, 7.217, 18.111], [2.349, 3.111, 19.579], [10.847, 6.48, 21.079], [7.233, 0.934, 21.6], [3.588, 0.931, 25.198], [10.023, 4.561, 21.219], [8.874, 4.068, 17.534], [1.806, 1.055, 21.246], [8.51, 2.684, 23.385], [4.732, 6.182, 24.774], [4.733, 9.681, 24.772], [7.397, 4.434, 23.674], [3.115, 9.604, 20.018], [3.243, 5.056, 20.063], [7.915, 9.568, 20.956], [3.26, 9.682, 23.384], [7.397, 4.472, 21.539], [4.899, 4.396, 20.983], [1.707, 6.3, 19.488], [7.334, 3.227, 15.388], [2.018, 4.565, 21.588], [9.812, 8.198, 21.174], [6.084, 9.663, 19.883], [3.728, 4.57, 18.115], [6.216, 2.636, 21.042], [2.146, 0.932, 23.673], [9.984, 2.683, 24.774], [11.278, 4.438, 25.143], [11.232, 2.689, 23.188], [1.807, 7.864, 21.603], [8.838, 7.932, 25.198], [2.148, 7.932, 23.67], [9.983, 9.682, 24.773], [3.587, 7.931, 25.197], [11.232, 9.691, 23.187], [11.231, 6.191, 23.187], [4.329, 8.469, 18.968], [8.376, 9.073, 18.915], [7.178, 5.809, 19.287], [11.348, 9.571, 20.97], [3.26, 6.181, 23.384], [6.595, 10.052, 18.028], [7.397, 7.932, 23.673], [9.594, 7.337, 16.674], [7.397, 0.932, 23.672], [4.49, 6.784, 20.082], [8.51, 6.181, 23.386], [11.279, 7.937, 25.143], [0.681, 9.56, 18.901], [4.733, 2.681, 24.774], [5.982, 2.688, 23.19], [6.028, 4.436, 25.145], [6.028, 0.934, 25.145], [5.981, 6.191, 23.189], [10.106, 2.706, 19.494], [8.28, 4.464, 15.984], [3.003, 8.102, 17.529], [7.898, 0.857, 17.568], [7.181, 7.769, 21.552], [1.165, 6.225, 14.112], [6.246, 8.063, 17.715], [2.848, 0.908, 14.83], [0.914, 7.654, 17.967], [1.208, 9.154, 15.674], [1.74, 4.959, 13.158], [2.733, 3.344, 17.328], [4.8, 8.824, 14.859], [4.765, 1.717, 20.126], [10.482, 10.39, 15.341], [9.624, 0.764, 18.684], [9.638, 10.721, 20.764], [2.595, 1.558, 17.641], [9.293, 7.208, 14.524], [7.353, 5.905, 16.231], [7.381, 2.869, 19.526], [5.466, 6.974, 12.948], [3.406, 9.735, 16.06], [9.585, 4.826, 14.92], [10.696, 0.821, 13.978], [1.239, 3.978, 16.972], [6.117, 4.307, 12.693], [4.576, 10.308, 17.762]]}, "run_times": ["melt and quench of 2 cells with the learned potential PET-MAD, 64 runs (172 atoms): 3,918 to 6,129 s each on 4 vCPUs (AMD EPYC).", "r²SCAN relaxation in VASP, 125 runs (172 atoms): 1,512 to 23,569 s each on 16 vCPUs (AMD EPYC, Intel Xeon).", "HSE06 single point in VASP, 4 runs (172 atoms): 1,584 to 2,868 s each on 16 vCPUs (AMD EPYC).", "r²SCAN relaxation in VASP, with no result as it passed its time limit, 2 runs: 24,004 s each on 16 vCPUs (AMD EPYC)."]}